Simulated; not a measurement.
{"formula": "LiTl2SnI5", "space_group": "Cmc2_1", "property": "electric field gradients and quadrupole couplings", "method": {"name": "r²SCAN+rVV10", "program": "dft", "known_error": "In our tests on 74 crystals, 83 quadrupole couplings of various elements lay typically 10% from the measured ones, and within 25% four times in five, though small ones can be far off."}, "notes": ["The gradients are for atoms at rest. Vzz is the tensor's principal value of largest size. A coupling is the size of eQVzz/h, for the isotope's tabulated quadrupole moment Q (Stone, IAEA, INDC(NDS)-0833, 2021). A site's number counts its element's sites in the structure's order.", "Spin–orbit coupling is left out, which can move the gradients at and beside Tl, Sn and I. In our tests it moved some heavy elements' by next to nothing, and Bi's in Bi₂Se₃ by over half.", "We haven't compared a gradient at Tl1 and Tl2 with measurement, so the known error doesn't cover it.", "The remaining notes are on the crystal's structure and ground state.", "Without spin–orbit coupling, the gap in r²SCAN+rVV10 of a halide of Tl or Pb is typically about 10% too narrow.", "With spin–orbit coupling a gap in r²SCAN+rVV10 is usually too narrow, so it needn't be nearer the real one than the gap without."], "caution": "The crystal's structure or ground state is in some doubt; see the notes after the results.", "values": {"sites": {"Li": {"Vzz_1e21_V_per_m2": 0.075, "asymmetry": 0.21, "isotope": "7Li", "quadrupole_coupling_size_MHz": 0.073, "highest_NQR_line_MHz": 0.037}, "Tl1": {"Vzz_1e21_V_per_m2": 6.69, "asymmetry": 0.34}, "Tl2": {"Vzz_1e21_V_per_m2": 7.06, "asymmetry": 0.45}, "Sn": {"Vzz_1e21_V_per_m2": -2.85, "asymmetry": 0.45}, "I1": {"Vzz_1e21_V_per_m2": -10.2, "asymmetry": 0.35, "Vzz_axis": "towards a neighbouring Li", "isotope": "127I", "quadrupole_coupling_size_MHz": 170, "highest_NQR_line_MHz": 49.7}, "I2": {"Vzz_1e21_V_per_m2": 12.1, "asymmetry": 0.52, "Vzz_axis": "along b (towards a neighbouring Sn)", "isotope": "127I", "quadrupole_coupling_size_MHz": 201, "highest_NQR_line_MHz": 57.5}, "I3": {"Vzz_1e21_V_per_m2": -13.2, "asymmetry": 0.01, "Vzz_axis": "towards a neighbouring Li", "isotope": "127I", "quadrupole_coupling_size_MHz": 220, "highest_NQR_line_MHz": 66.1}, "I4": {"Vzz_1e21_V_per_m2": -23.5, "asymmetry": 0.29, "Vzz_axis": "along b", "isotope": "127I", "quadrupole_coupling_size_MHz": 391, "highest_NQR_line_MHz": 116}, "I5": {"Vzz_1e21_V_per_m2": 16.6, "asymmetry": 0.51, "Vzz_axis": "at 81° to its shortest bond (to Li)", "isotope": "127I", "quadrupole_coupling_size_MHz": 277, "highest_NQR_line_MHz": 79.4}}}, "structure": {"cell": {"a": 4.618, "b": 20.009, "c": 14.44}, "sites": [["Li", "4a", 0, 0.0537, 0], ["Tl", "4a", 0, 0.3745, 0.1085], ["Tl", "4a", 0, 0.3942, 0.7473], ["Sn", "4a", 0, 0.297, 0.4108], ["I", "4a", 0, 0.0072, 0.6647], ["I", "4a", 0, 0.1416, 0.4246], ["I", "4a", 0, 0.1895, 0.0658], ["I", "4a", 0, 0.2103, 0.7619], ["I", "4a", 0, 0.458, 0.4008]], "relaxed_in": "r²SCAN+rVV10", "starting_structure": "a calculated one from the Alexandria database"}, "ground_state": {"method": "r²SCAN+rVV10", "program": "dft", "energy_above_hull_meV_per_atom": 2, "magnetic_order": "none"}, "notes_on_the_results": {"notes": ["By Löwdin's projections, I3's p orbital along the axis of Vzz holds 1.85 electrons, and the two across it 1.73 each on average; I4's p orbital along the axis of Vzz holds 1.85 electrons, and the two across it 1.68 each on average; I5's p orbital along the axis of Vzz holds 1.72 electrons, and the two across it 1.88 each on average. These counts move charge from anions to cations, so they compare only between sites with like neighbours, and to about 0.03 electron. In our tests an imbalance of under 0.2 electron followed the gradient poorly.", "The remaining notes are on the crystal's structure and ground state.", "The crystal's relaxation moved far from the starting structure."]}, "run_times": {"this_property": ["r²SCAN+rVV10 single point with electric field gradients (18 atoms, 81 k-points): 29 s on 16 vCPUs (Intel Xeon).", "r²SCAN+rVV10 single point (18 atoms, 81 k-points): 52 s on 16 vCPUs (Intel Xeon).", "Together these used 22 vCPU-minutes."]}}